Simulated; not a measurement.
{"title": "SnH₄(g) + H* → SnH₃* + H₂(g), at a surface Si atom on H-covered Si(001)-2×1", "sort": "exchange with a surface group", "process": "epitaxy on Si from the vapour, or its doping, pretreatment or contamination", "equation": "SnH₄(g) + H* → SnH₃* + H₂(g)", "surface": "H-covered Si(001)-2×1: rows of dimers, eight to a cell. Each dangling bond bears H. The site is a surface Si atom. In the equation, * marks a group on the surface.", "molecules": ["stannane"], "series": [{"series": "exchange with a surface group, as the reaction changes (crystal: Si; face: (001)-2×1; cover of the other sites: H; at a surface Si atom)", "what_changes": "the reaction", "here": "SnH₄(g) + H* → SnH₃* + H₂(g)"}, {"series": "exchange with a surface group, as the crystal changes (reaction: SnH₄(g) + H* → SnH₃* + H₂(g); face: (001)-2×1; cover of the other sites: H)", "what_changes": "the crystal", "here": "Si, at a surface Si atom"}, {"series": "exchange with a surface group, as the face changes (reaction: SnH₄(g) + H* → SnH₃* + H₂(g); crystal: Si; cover of the other sites: H)", "what_changes": "the face", "here": "(001)-2×1, at a surface Si atom"}, {"series": "exchange with a surface group, as the site's atoms change (reaction: SnH₄(g) + H* → SnH₃* + H₂(g); crystal: Si; face: (001)-2×1; cover of the other sites: H)", "what_changes": "the site's atoms", "here": "at a surface Si atom"}], "method": {"slab": "The slab has 7 atomic layers, and was built at the bulk's r²SCAN+rVV10 lattice constants. Its lowest two layers are held, as is the underside's ending of H. The top's reconstruction and cover were chosen, and weren't tested against others. For this record DFT relaxed all but the 64 held atoms of the slab's 160 (Si₁₁₂H₄₈), in a periodic cell of 15.37 by 15.37 Å at 90° (2.36 nm²) that is 30 Å high.", "dft": "Plane-wave PAW DFT in our DFT code, with a cutoff of 510 eV (around which the plane waves fade out), the single k-point (0.25, 0.25), Gaussian smearing of 0.02 eV and a dipole correction. Each gas is one molecule in a box, at the same cutoff. Structures were converged on r²SCAN+rVV10's own forces, to 0.03 eV/Å unless a doubt says otherwise, by our optimiser, in which a learned potential only chooses the next point. Each energy is then a single point with a search for lower electronic states, magnetic ones included. The values in HSE06-D3(BJ), rev-vdW-DF2, RPBE and ωB97M-V are such single points on r²SCAN+rVV10's structures, and not those methods' own minima or saddles. RPBE has no dispersion term, so can put a state that dispersion binds, as it does a large adsorbed molecule, far too high.", "search": "Paths were searched with the potential PET-MAD (PET-MAD-S 1.6, learned from r²SCAN without spin), with D3(BJ) added. From 2 choices of reacting atoms it relaxed 144 poses with the bonds half made, tried to climb from 20 of them to saddles, and drove the bonds from 10 other starts, and found 14 paths, repeats included. The choices were of these sorts: the two bonds swap partners; the molecule's Sn atom gives one of its own H atoms to the leaving group, and takes the surface's. 3 of the lowest paths were then tried in DFT. The record gives one that runs downhill from the gas if there is one, and otherwise the lowest, preferring those without side reactions. Each saddle has a negative curvature in DFT, and was followed down on both sides. A lower path, or another reaction altogether, may exist. Any barrier between the gas and the path's start wasn't searched for in DFT.", "clusters": "A value “on a cluster” is the slab's in ωB97M-V, plus the named method's less ωB97M-V's on H14Si4Sn, which is cut from each structure around the reacting atoms, with H on its 8 cut bonds. A gas is its own cluster. Those runs are our DFT code's, all-electron and scalar-relativistic, with the functionals in x2c-TZVPPall with added diffuse functions, and with no counterpoise correction. CCSD(T) is on restricted Hartree–Fock orbitals, with a frozen core and frozen natural orbitals, in x2c-TZVPPall, and MP2 adds the step to x2c-QZVPPall with diffuse functions, without extrapolating. Whatever the cluster leaves out, such as most of a molecule's binding by dispersion, stays the hybrid's. As a test of the cut, the change from r²SCAN+rVV10 to ωB97M-V in the barrier differs by 0.02 eV between cluster and slab, or 1% of that value.", "zero_point_terms": "They are harmonic, from the vibrations of 11 atoms at and around the reacting bonds, with all the others held. Each is for r²SCAN+rVV10's own states, and needn't suit a method whose value is between others.", "warnings": "The optimiser's points go through the program's interface for dynamics, which can warn of a trajectory's energy whenever the search jumps to an unrelated structure. A real change of electronic state at a given structure shows against its single point, and is then listed as a doubt."}, "known_errors": ["This sort of step hasn't been checked against measurements. Where 17 of our saddles' energies from the gas were set against experiments, mostly for small molecules on silicon and metals, r²SCAN+rVV10 was off by 0.38 eV on average (70% of their mean size), and too low in 16. On the same structures the error was 0.30 eV (55%) in rev-vdW-DF2, 0.28 eV (51%) in RPBE.", "In 94 random steps of this kind, a second search with two to four times the tries found a path more than 0.1 eV lower, or one with no barrier, in 6, where barriers averaged 1.0 eV. Six slower ones hadn't ended, and neither search can find a mechanism that wasn't among its routes.", "On our structures, mostly of non-metals, VASP's single points repeated 133 of r²SCAN+rVV10's barriers to 0.008 eV on average (1% of their mean size), and 159 reaction energies to 0.012 eV (1%). A finer k-mesh moved such values by under 0.01 eV on average (under 1%), and by 0.17 eV at most.", "Energies are electronic ones, extrapolated to no smearing, with no zero-point, thermal or entropy terms and no spin–orbit coupling. They hold for this slab and coverage, and the slab's size wasn't varied for this case."], "reacting_bonds": {"site_and_mechanism": "the molecule's Sn atom gives one of its own H atoms to the leaving group, and takes the surface's", "bonds_to_form": ["Sn161–Si11", "Sn161–H159", "H163–H162"], "bonds_to_break": ["Sn161–H162", "Sn161–H163", "Si11–H159"]}, "outcome": "Two saddles were found on the path.", "values": [{"quantity": "barrier", "definition": "The energy of saddle 1 less that of the path's start. It's the path's largest rise from a minimum to a later saddle.", "eV": {"r²SCAN+rVV10": 2.04, "CCSD(T) on a cluster": 2.18, "HSE06-D3(BJ)": 2.12, "rev-vdW-DF2": 1.88, "RPBE": 1.88, "ωB97M-V": 2.3}, "agreement": "The slab's 4 methods with dispersion span 0.42 eV, or 21% of r²SCAN+rVV10's value.", "zero_point_term_to_add_eV": {"r²SCAN+rVV10": -0.11}}, {"quantity": "saddle's energy from the gas", "definition": "The energy of saddle 1 less that of the reactants apart. It's negative where the saddle lies below the gas's level.", "eV": {"r²SCAN+rVV10": 1.81, "CCSD(T) on a cluster": 1.87, "HSE06-D3(BJ)": 1.75, "rev-vdW-DF2": 1.66, "RPBE": 2.1, "ωB97M-V": 1.98}, "agreement": "The slab's 4 methods with dispersion agree on the sign, and span 0.32 eV, or 18% of r²SCAN+rVV10's value. RPBE, without dispersion, has the same sign as r²SCAN+rVV10.", "zero_point_term_to_add_eV": {"r²SCAN+rVV10": -0.08}}, {"quantity": "reverse barrier", "definition": "The energy of saddle 1 less that of the path's end. It's the largest such rise on the way back from the path's end.", "eV": {"r²SCAN+rVV10": 2.31, "CCSD(T) on a cluster": 2.4, "HSE06-D3(BJ)": 2.41, "rev-vdW-DF2": 2.2, "RPBE": 2.32, "ωB97M-V": 2.45}, "agreement": "The slab's 4 methods with dispersion span 0.25 eV, or 11% of r²SCAN+rVV10's value.", "zero_point_term_to_add_eV": {"r²SCAN+rVV10": -0.03}}, {"quantity": "largest rise", "definition": "Each method's own largest rise from one state to a later one, between the reactants and the products, among the states that it calculated. In r²SCAN+rVV10 it's from the path's start to saddle 1.", "eV": {"r²SCAN+rVV10": 2.04, "CCSD(T) on a cluster": 2.18, "HSE06-D3(BJ)": 2.12, "rev-vdW-DF2": 1.88, "RPBE": 2.1, "ωB97M-V": 2.3}, "agreement": "The slab's 4 methods with dispersion span 0.42 eV, or 21% of r²SCAN+rVV10's value.", "zero_point_term_to_add_eV": {"r²SCAN+rVV10": -0.11}}, {"quantity": "adsorption energy", "definition": "The energy of the path's start less that of the reactants apart. It's negative where the gas binds, before it reacts. Only places near the reacting sites were searched.", "eV": {"r²SCAN+rVV10": -0.22, "CCSD(T) on a cluster": -0.32, "HSE06-D3(BJ)": -0.37, "rev-vdW-DF2": -0.22, "RPBE": 0.22, "ωB97M-V": -0.32}, "agreement": "The slab's 4 methods with dispersion agree on the sign, and span 0.15 eV, or 68% of r²SCAN+rVV10's value. RPBE, without dispersion, has the opposite sign to r²SCAN+rVV10.", "zero_point_term_to_add_eV": {"r²SCAN+rVV10": 0.03}}, {"quantity": "reaction energy", "definition": "The energy of the products apart less that of the reactants apart. It's negative where the step releases energy. The surface after was relaxed from this path's end, and may not be in its lowest form.", "eV": {"r²SCAN+rVV10": -0.48, "CCSD(T) on a cluster": -0.49, "HSE06-D3(BJ)": -0.62, "rev-vdW-DF2": -0.51, "RPBE": -0.23, "ωB97M-V": -0.43}, "agreement": "The slab's 4 methods with dispersion agree on the sign, and span 0.19 eV, or 40% of r²SCAN+rVV10's value. RPBE, without dispersion, has the same sign as r²SCAN+rVV10.", "zero_point_term_to_add_eV": {"r²SCAN+rVV10": -0.08}}, {"quantity": "reaction energy before anything leaves", "definition": "The energy of the path's end less that of the reactants apart.", "eV": {"r²SCAN+rVV10": -0.5, "CCSD(T) on a cluster": -0.53, "HSE06-D3(BJ)": -0.67, "rev-vdW-DF2": -0.54, "RPBE": -0.23, "ωB97M-V": -0.47}, "agreement": "The slab's 4 methods with dispersion agree on the sign, and span 0.20 eV, or 40% of r²SCAN+rVV10's value. RPBE, without dispersion, has the same sign as r²SCAN+rVV10.", "zero_point_term_to_add_eV": {"r²SCAN+rVV10": -0.05}}, {"quantity": "desorption energy of what leaves", "definition": "The energy of the products apart less that of the path's end. It includes the surface's relaxation afterwards, and no barrier to it was searched for.", "eV": {"r²SCAN+rVV10": 0.02, "CCSD(T) on a cluster": 0.04, "HSE06-D3(BJ)": 0.05, "rev-vdW-DF2": 0.04, "RPBE": 0.0, "ωB97M-V": 0.04}, "agreement": "The slab's 4 methods with dispersion agree on the sign, and span 0.03 eV.", "zero_point_term_to_add_eV": {"r²SCAN+rVV10": -0.04}}], "rate_constants": {"about": "log₁₀ of rates in s⁻¹ over one saddle at one site, by harmonic transition-state theory. Each takes its method's energies, and r²SCAN+rVV10's quantum vibrations of the atoms that the zero-point terms cover, with those under 50 cm⁻¹ raised to that. The spread is that of the methods with dispersion. It isn't the whole error, since tunnelling, other paths, anharmonic motion and the other atoms' entropy are left out. None is given where a barrier is too low for the theory, or from a molecule that the method binds by under 3kT. They haven't been checked against measurements, and aren't rates of growth or etching.", "tables": [{"of": "From the gas over saddle 1. It's for a free site and an ideal gas at 1 Torr, and holds while adsorbed molecules mostly desorb again. None is given where they would mostly fill the site.", "rates": [{"celsius": 400, "log10_per_second": {"r²SCAN+rVV10": -9.0, "CCSD(T) on a cluster": -9.4, "HSE06-D3(BJ)": -8.5, "rev-vdW-DF2": -7.8, "RPBE": -11.1, "ωB97M-V": -10.2}, "spread_in_decades": 2.4}, {"celsius": 600, "log10_per_second": {"r²SCAN+rVV10": -5.7, "CCSD(T) on a cluster": -6.1, "HSE06-D3(BJ)": -5.4, "rev-vdW-DF2": -4.9, "RPBE": -7.4, "ωB97M-V": -6.7}, "spread_in_decades": 1.8}, {"celsius": 800, "log10_per_second": {"r²SCAN+rVV10": -3.6, "CCSD(T) on a cluster": -3.9, "HSE06-D3(BJ)": -3.4, "rev-vdW-DF2": -2.9, "RPBE": -5.0, "ωB97M-V": -4.4}, "spread_in_decades": 1.5}, {"celsius": 1000, "log10_per_second": {"r²SCAN+rVV10": -2.2, "CCSD(T) on a cluster": -2.4, "HSE06-D3(BJ)": -1.9, "rev-vdW-DF2": -1.6, "RPBE": -3.3, "ωB97M-V": -2.8}, "spread_in_decades": 1.2}]}, {"of": "From the path's start over saddle 1. The molecule can desorb instead, so this doesn't rank gases by how readily they react.", "rates": [{"celsius": 400, "log10_per_second": {"r²SCAN+rVV10": -0.7, "CCSD(T) on a cluster": -1.8, "HSE06-D3(BJ)": -1.3, "rev-vdW-DF2": 0.5, "RPBE": null, "ωB97M-V": -2.7}, "spread_in_decades": 3.2}, {"celsius": 600, "log10_per_second": {"r²SCAN+rVV10": null, "CCSD(T) on a cluster": 1.9, "HSE06-D3(BJ)": 2.3, "rev-vdW-DF2": null, "RPBE": null, "ωB97M-V": 1.2}}, {"celsius": 800, "log10_per_second": {"r²SCAN+rVV10": null, "CCSD(T) on a cluster": 4.2, "HSE06-D3(BJ)": 4.5, "rev-vdW-DF2": null, "RPBE": null, "ωB97M-V": 3.6}}, {"celsius": 1000, "log10_per_second": {"r²SCAN+rVV10": null, "CCSD(T) on a cluster": null, "HSE06-D3(BJ)": 6.0, "rev-vdW-DF2": null, "RPBE": null, "ωB97M-V": null}}]}]}, "notes": ["Where two minima follow each other on the path, the saddle between them wasn't located. They can differ in conformation or in bonding."], "states": {"about": "All of these are r²SCAN+rVV10's, unless a key names another method. An atom's number is its place in the cell, and a bonded neighbour is any atom within about 1.3 times the sum of the covalent radii, which at a saddle can be a mere contact. Energies count from the surface before the step, with any arriving gas far away. An imaginary wavenumber is from DFT's curvature along a direction that the optimiser's model gave, so its size is a lower limit. Stiff vibrations are the harmonic ones above 1300 cm⁻¹, of the atoms around the reacting bonds alone. Bader's charges are left out where their basins were doubtful, and on a slab with covalent bonds between like atoms, where their signs can mislead. Löwdin's are on another scale, and are too positive by the electrons that their orbitals miss, as their mean shows. A slab's gap and edges are those of the whole thin slab at its k-points, surface states and underside included, so they aren't the material's own. Those points omit Γ, so they can overstate even the slab's gap, and serve only to compare states. Where a molecule has no bound empty level, its LUMO is a state of its box. The dipole is the whole cell's, and is positive where its positive end is on top.", "in_order": [{"state": "the surface before the step", "is": "a minimum", "lengths_Å": {"Si11–H159": 1.49}, "stiff_vibrations_per_cm": [2154, 2161], "bonded_neighbours_Å": {"Si11": "H159 1.49, Si23 2.36, Si27 2.36, Si12 2.41", "H159": "Si11 1.49"}, "loewdin_charges_e": {"Si11": 0.15, "H159": -0.04, "mean of all atoms": 0.04}, "gap_eV": {"r²SCAN+rVV10": 1.98, "HSE06-D3(BJ)": 2.43}, "band_edges_from_the_vacuum_eV": {"r²SCAN+rVV10": {"highest_filled": -5.37, "lowest_empty": -3.4}, "HSE06-D3(BJ)": {"highest_filled": -5.62, "lowest_empty": -3.19}}, "dipole_e_Å": 0.21}, {"state": "the arriving gas", "is": "a molecule of SnH₄", "lengths_Å": {"H163–H162": 2.78, "Sn161–H162": 1.7, "Sn161–H163": 1.71}, "stiff_vibrations_per_cm": [1944, 1950, 1950, 1950], "bonded_neighbours_Å": {"Sn161": "H162 1.70, H164 1.70, H165 1.71, H163 1.71", "H162": "Sn161 1.70", "H163": "Sn161 1.71"}, "loewdin_charges_e": {"Sn161": 0.6, "H162": -0.1, "H163": -0.1, "mean of all atoms": 0.04}, "homo_lumo_gap_eV": {"r²SCAN+rVV10": 7.91, "HSE06-D3(BJ)": 8.1}}, {"state": "the path's start", "is": "a minimum", "energy_eV": -0.22, "lengths_Å": {"Sn161–Si11": 4.27, "Sn161–H159": 3.09, "H163–H162": 2.78, "Sn161–H162": 1.71, "Sn161–H163": 1.71, "Si11–H159": 1.49}, "stiff_vibrations_per_cm": [1915, 1934, 1938, 1942, 2156, 2164], "bonded_neighbours_Å": {"Si11": "H159 1.49, Si27 2.36, Si23 2.36, Si12 2.40", "H159": "Si11 1.49", "Sn161": "H165 1.71, H163 1.71, H164 1.71, H162 1.71", "H162": "Sn161 1.71", "H163": "Sn161 1.71"}, "loewdin_charges_e": {"Si11": 0.15, "H159": -0.06, "Sn161": 0.57, "H162": -0.13, "H163": -0.1, "mean of all atoms": 0.04}, "gap_eV": {"r²SCAN+rVV10": 1.97, "HSE06-D3(BJ)": 2.43}, "dipole_e_Å": 0.21}, {"state": "saddle 1", "is": "a saddle", "energy_eV": 1.81, "lengths_Å": {"Sn161–Si11": 4.14, "Sn161–H159": 2.94, "H163–H162": 1.37, "Sn161–H162": 1.73, "Sn161–H163": 1.9, "Si11–H159": 1.49}, "angles_deg": {"H162–Sn161–Si11": 114, "H163–Sn161–Si11": 158, "H159–Si11–Sn161": 30, "H162–Sn161–H159": 128, "H163–Sn161–H159": 168, "Si11–H159–Sn161": 135, "Sn161–H162–H163": 75, "Sn161–H163–H162": 61}, "imaginary_wavenumber_per_cm": 1239, "stiff_vibrations_per_cm": [1403, 1858, 1907, 1925, 2131, 2158], "bonded_neighbours_Å": {"Si11": "H159 1.49, Si27 2.35, Si23 2.36, Si12 2.40", "H159": "Si11 1.49", "Sn161": "H165 1.71, H164 1.71, H162 1.73, H163 1.90", "H162": "Sn161 1.73", "H163": "Sn161 1.90"}, "loewdin_charges_e": {"Si11": 0.15, "H159": -0.07, "Sn161": 0.26, "H162": 0.04, "H163": -0.01, "mean of all atoms": 0.04}, "gap_eV": {"r²SCAN+rVV10": 1.97, "HSE06-D3(BJ)": 2.43}, "dipole_e_Å": 0.08}, {"state": "intermediate 1", "is": "a minimum", "energy_eV": 0.32, "lengths_Å": {"Sn161–Si11": 3.13, "Sn161–H159": 2.18, "H163–H162": 0.75, "Sn161–H162": 2.74, "Sn161–H163": 2.79, "Si11–H159": 1.53}}, {"state": "intermediate 2", "is": "a minimum", "energy_eV": 0.33, "lengths_Å": {"Sn161–Si11": 3.1, "Sn161–H159": 2.18, "H163–H162": 0.75, "Sn161–H162": 2.85, "Sn161–H163": 2.85, "Si11–H159": 1.53}}, {"state": "saddle 2", "is": "a saddle", "energy_eV": 0.8, "lengths_Å": {"Sn161–Si11": 2.6, "Sn161–H159": 1.89, "H163–H162": 0.74, "Sn161–H162": 3.5, "Sn161–H163": 3.53, "Si11–H159": 1.91}, "angles_deg": {"H162–Sn161–Si11": 153, "H163–Sn161–Si11": 156, "H159–Si11–Sn161": 47, "H162–Sn161–H159": 159, "H163–Sn161–H159": 155, "Si11–H159–Sn161": 86, "Sn161–H162–H163": 86, "Sn161–H163–H162": 82}, "imaginary_wavenumber_per_cm": 417, "stiff_vibrations_per_cm": [1408, 1847, 1870, 2159, 4410], "bonded_neighbours_Å": {"Si11": "Si27 2.36, Si23 2.38, Si12 2.42, Sn161 2.60", "H159": "Sn161 1.89", "Sn161": "H165 1.72, H164 1.72, H159 1.89, Si11 2.60", "H162": "H163 0.74", "H163": "H162 0.74"}, "loewdin_charges_e": {"Si11": 0.12, "H159": -0.06, "Sn161": 0.26, "H162": 0.04, "H163": 0.04, "mean of all atoms": 0.04}, "gap_eV": {"r²SCAN+rVV10": 1.87, "HSE06-D3(BJ)": 2.29}, "dipole_e_Å": 0.17}, {"state": "the path's end", "is": "a minimum", "energy_eV": -0.5, "lengths_Å": {"Sn161–Si11": 2.57, "Sn161–H159": 1.71, "H163–H162": 0.74, "Sn161–H162": 4.16, "Sn161–H163": 4.03, "Si11–H159": 3.52}, "stiff_vibrations_per_cm": [1902, 1911, 1916, 2154, 4417], "bonded_neighbours_Å": {"Si11": "Si27 2.36, Si23 2.36, Si12 2.41, Sn161 2.57", "H159": "Sn161 1.71", "Sn161": "H165 1.71, H159 1.71, H164 1.71, Si11 2.57", "H162": "H163 0.74", "H163": "H162 0.74"}, "loewdin_charges_e": {"Si11": -0.04, "H159": -0.09, "Sn161": 0.47, "H162": 0.04, "H163": 0.03, "mean of all atoms": 0.04}, "gap_eV": {"r²SCAN+rVV10": 1.97, "HSE06-D3(BJ)": 2.43}, "dipole_e_Å": 0.18}, {"state": "the surface after the step", "is": "a minimum", "lengths_Å": {"Sn161–Si11": 2.57, "Sn161–H159": 1.71, "Si11–H159": 3.53}, "stiff_vibrations_per_cm": [1902, 1912, 1914, 2153], "bonded_neighbours_Å": {"Si11": "Si27 2.36, Si23 2.36, Si12 2.41, Sn161 2.57", "H159": "Sn161 1.71", "Sn161": "H165 1.71, H159 1.71, H164 1.71, Si11 2.57"}, "loewdin_charges_e": {"Si11": -0.04, "H159": -0.09, "Sn161": 0.47, "mean of all atoms": 0.04}, "gap_eV": {"r²SCAN+rVV10": 1.98, "HSE06-D3(BJ)": 2.43}, "band_edges_from_the_vacuum_eV": {"r²SCAN+rVV10": {"highest_filled": -5.39, "lowest_empty": -3.42}, "HSE06-D3(BJ)": {"highest_filled": -5.64, "lowest_empty": -3.21}}, "dipole_e_Å": 0.18}, {"state": "the leaving gas", "is": "a molecule of H₂", "lengths_Å": {"H163–H162": 0.74}, "stiff_vibrations_per_cm": [4429], "bonded_neighbours_Å": {"H162": "H163 0.74", "H163": "H162 0.74"}, "loewdin_charges_e": {"H162": 0.04, "H163": 0.04, "mean of all atoms": 0.04}, "homo_lumo_gap_eV": {"r²SCAN+rVV10": 10.91, "HSE06-D3(BJ)": 11.49}}]}, "structures": {"about": "Positions in Å of the reacting groups and the atoms that hold them, with the vacuum along +z. The slab is periodic in its plane, so two bonded atoms may be printed a cell apart. The minima and saddles are r²SCAN+rVV10's.", "the path's start": "Si11 8.43 7.69 14.98; Si12 10.83 7.69 14.98; Si23 7.80 5.77 13.78; Si27 7.80 9.61 13.77; H159 7.93 7.72 16.39; Sn161 5.75 6.15 17.92; H162 5.76 5.82 16.24; H163 4.34 5.49 18.61; H164 7.13 5.44 18.63; H165 5.78 7.83 18.18", "saddle 1": "Si11 8.44 7.70 14.98; Si12 10.84 7.69 14.97; Si23 7.80 5.77 13.79; Si27 7.80 9.62 13.76; H159 7.94 7.74 16.39; Sn161 5.97 6.21 17.94; H162 4.68 5.21 17.37; H163 4.45 5.36 18.71; H164 6.95 5.36 19.07; H165 5.39 7.68 18.57", "saddle 2": "Si11 8.39 7.71 14.98; Si12 10.81 7.67 14.99; Si23 7.80 5.77 13.74; Si27 7.79 9.63 13.76; H159 8.60 8.65 16.64; Sn161 6.99 7.80 17.17; H162 4.46 6.66 19.31; H163 4.14 7.33 19.20; H164 6.28 9.34 17.47; H165 7.71 7.27 18.64", "the path's end": "Si11 8.40 7.69 14.99; Si12 10.81 7.69 14.98; Si23 7.80 5.77 13.77; Si27 7.80 9.61 13.75; H159 8.49 8.87 18.31; Sn161 7.49 7.83 17.39; H162 4.27 5.71 18.95; H163 3.99 6.37 18.77; H164 5.90 8.48 17.40; H165 7.46 6.30 18.16"}, "run_times": ["relaxations with the learned potential PET-MAD and D3(BJ) (160 atoms): 26 s on 8 vCPUs (AMD EPYC).", "search for the step's paths with the learned potential PET-MAD and D3(BJ) (165 atoms): 6,007 s on 16 vCPUs (Intel Xeon).", "r²SCAN+rVV10 relaxation in our DFT code, with the learned potential PET-MAD choosing the steps, 5 runs (160 to 165 atoms): 75 to 147 s each on 16 vCPUs (AMD EPYC, Intel Xeon).", "r²SCAN+rVV10 single point in our DFT code, with a search for lower electronic states, 11 runs (160 to 165 atoms): 116 to 531 s each on 16 vCPUs (AMD EPYC, Intel Xeon).", "r²SCAN+rVV10 relaxation of a molecule in our DFT code, with the learned potential PET-MAD choosing the steps, 2 runs (2 to 5 atoms): 16 to 24 s each on 8 vCPUs (AMD EPYC, Intel Xeon).", "r²SCAN+rVV10 single point of a molecule in our DFT code, with a search for lower electronic states, 2 runs (2 to 5 atoms): 17 to 46 s each on 8 vCPUs (AMD EPYC, Intel Xeon).", "r²SCAN+rVV10 search for saddles and their ends in our DFT code, with the learned potential PET-MAD choosing the steps (165 atoms): 3,079 s on 16 vCPUs (AMD EPYC).", "rev-vdW-DF2 single point of a molecule in our DFT code, with a search for lower electronic states, 2 runs (2 to 5 atoms): 12 s each on 8 vCPUs (AMD EPYC).", "RPBE single point of a molecule in our DFT code, with a search for lower electronic states, 2 runs (2 to 5 atoms): 6 to 8 s each on 8 vCPUs (AMD EPYC).", "HSE06-D3(BJ) single point of a molecule in our DFT code, with a search for lower electronic states, 2 runs (2 to 5 atoms): 9 to 15 s each on 8 vCPUs (AMD EPYC).", "ωB97M-V single point of a molecule in our DFT code, with a search for lower electronic states, 2 runs (2 to 5 atoms): 28 to 65 s each on 8 vCPUs (AMD EPYC).", "rev-vdW-DF2 single point in our DFT code, with a search for lower electronic states (160 atoms): 88 s on 16 vCPUs (AMD EPYC).", "RPBE single point in our DFT code, with a search for lower electronic states (160 atoms): 75 s on 16 vCPUs (AMD EPYC).", "HSE06-D3(BJ) single point in our DFT code, with a search for lower electronic states (160 atoms): 23 s on one H200.", "ωB97M-V single point in our DFT code, with a search for lower electronic states (160 atoms): 132 s on one H200.", "rev-vdW-DF2 single points on 5 structures in our DFT code, with a search for lower electronic states (165 atoms): 1,176 s on 16 vCPUs (Intel Xeon).", "RPBE single points on 5 structures in our DFT code, with a search for lower electronic states (165 atoms): 585 s on 16 vCPUs (Intel Xeon).", "HSE06-D3(BJ) single points on 5 structures in our DFT code, with a search for lower electronic states (165 atoms): 3,942 s on 16 vCPUs (AMD EPYC).", "a run of our DFT code that needed more memory (163 atoms): 1,388 s on 16 vCPUs (AMD EPYC).", "ωB97M-V single points on 5 structures in our DFT code, with a search for lower electronic states (165 atoms): 22,139 s on 32 vCPUs (Intel Xeon).", "r²SCAN+rVV10 force constants by finite differences in our DFT code, 6 runs (160 to 165 atoms): 543 to 1,365 s each on 16 vCPUs (AMD EPYC, Intel Xeon).", "r²SCAN+rVV10 force constants by finite differences in our DFT code, 2 runs (2 to 5 atoms): 24 to 55 s each on 8 vCPUs (AMD EPYC).", "single points of a molecule or a capped cluster in HSE06-D3(BJ), ωB97M-V, r²SCAN+rVV10, in a triple-zeta basis, in our DFT code, 8 runs (2 to 19 atoms): 3 to 12 s each on 8 vCPUs (AMD EPYC).", "CCSD(T) of a molecule or a capped cluster in a triple-zeta basis, with MP2 in a quadruple-zeta one, in our DFT code, 3 runs (2 to 14 atoms): 3 to 67 s each on 8 vCPUs (AMD EPYC).", "CCSD(T) of a molecule or a capped cluster in a triple-zeta basis, with MP2 in a quadruple-zeta one, in our DFT code, 5 runs (17 to 19 atoms): 67 to 126 s each on 16 vCPUs (AMD EPYC, Intel Xeon)."]}